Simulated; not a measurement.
{"formula": "CaIrF6", "space_group": "R-3", "property": "pair of antisites", "of": {"defect": "Ca and Ir on each other's sites", "charge": 0}, "method": {"name": "r²SCAN supercell, relaxed in a fixed cell", "program": "dft", "known_error": "It wasn't checked against measurement; in our tests larger cells changed it by up to 0.52 eV, and may change it by more where the two atoms aren't neighbours or leave their sites."}, "notes": ["Two nearby atoms of unlike elements, from among Ca and Ir, were exchanged in a ferromagnetic supercell of 64 atoms that repeats every 10.6 Å, and all atoms were relaxed in the fixed cell.", "Only the neutral defect was calculated, though in a crystal with a gap a charged one may cost less.", "The values leave out spin–orbit coupling.", "The remaining notes are on the crystal's structure and ground state.", "With spin–orbit coupling a gap in r²SCAN is usually too narrow, so it needn't be nearer the real one than the gap without.", "The magnetic orders were compared without spin–orbit coupling, which is strong on Ir, and can change which is lowest.", "r²SCAN can choose the wrong magnetic order, or give one to a crystal that really has none."], "caution": "The crystal's structure or ground state is in some doubt; see the notes after the results.", "values": {"energy_to_exchange_two_nearby_atoms_eV": 2.7}, "structure": {"cell": {"a": 5.29, "c": 14.804}, "sites": [["Ca", "3a", 0, 0, 0], ["Ir", "3b", 0, 0, 0.5], ["F", "18f", 0.0325, 0.3752, 0.2441]], "relaxed_in": "r²SCAN", "starting_structure": "a calculated one, made by putting other elements into a structure from the Materials Project or the Crystallography Open Database and relaxing it with the learned potential PET-OMat"}, "ground_state": {"method": "r²SCAN", "program": "dft", "energy_above_hull_meV_per_atom": 0, "magnetic_order": "ferromagnetic", "kind_of_order_is_decided_in_this_method": false}, "notes_on_the_results": {"notes": ["The pair is Ca–Ir (3.93 Å), whose exchange takes 2.70 eV.", "The mean distance to the atoms that were nearest to each site goes from 2.26 to 2.00 Å with Ir on Ca's site (6 F) and from 1.94 to 2.23 Å with Ca on Ir's site (6 F). The distances that shorten by 0.4 Å or more, to under 3.6 Å, are 1 Ca–Ca from 3.93 to 3.19 Å, 1 Ca–Ca from 3.93 to 3.36 Å, 1 Ca–Ca from 3.93 to 3.51 Å, 3 Ca–F from 3.71 to 2.39 Å, 1 Ca–F from 4.08 to 2.44 Å, 1 Ca–F from 3.71 to 3.06 Å and 13 more, which may include new bonds. In all, 2 Ca and 4 F move by 0.7 to 1.1 Å.", "The exchanged atoms' moments: Ir +0.2 μB, against +0.5 on its own site. Each is counted in a sphere whose size follows the atom's shortest bond, so part of a change can come from that. The crystal's gap in r²SCAN is 0.47 eV, and the swap leaves 1.0 empty states in it, about 0.1 eV above the valence band.", "The swap is set against the supercell relaxed without it, which lies 0.02 eV under the undistorted crystal. A learned potential (PET-OMat) gave DFT its first guess. It also pushed the atoms around this pair to look for other minima, and the lowest that it reached in that way led DFT to the same energy as another starting structure.", "The remaining notes are on the crystal's structure and ground state.", "The magnetic order is undecided, since the lowest states are too close to rank with confidence.", "The gap depends on the order: in r²SCAN and on the same k-points, another state, with opposed spins and no net moment, has a gap that is 0.09 eV wider.", "Without a U, the gap in r²SCAN of a compound with moments on an open d shell can be several times too narrow.", "Spin–orbit coupling takes the ground state's largest spin moment from 0.52 to 0.33 μB."]}, "run_times": {"this_property": ["The learned potential PET-OMat, relaxations of a supercell with an antisite pair (64 atoms, 1 defect position): 1.9 min on 16 vCPUs (AMD EPYC).", "r²SCAN relaxation in a fixed cell, 3 runs (64 atoms, 16 k-points, spin-polarised): from 2.3 min (6 steps) to 8.0 min (26 steps) on 16 vCPUs (AMD EPYC), summing to 15 min.", "r²SCAN single point, 8 runs (64 atoms, spin-polarised): from 70 s (16 k-points) to 3.5 min (50 k-points) on 16 vCPUs (AMD EPYC), summing to 15 min.", "r²SCAN single point (8 atoms, 128 k-points, spin-polarised): 8 s on 4 vCPUs (AMD EPYC).", "Together these used 8.4 vCPU-hours.", "Its runs, timed or not, include those on the perfect crystal."]}}